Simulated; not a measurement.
{"formula": "EuNiB3O7", "space_group": "Cmme", "property": "Mössbauer parameters", "of": {"nucleus": "151Eu"}, "method": {"name": "r²SCAN", "program": "dft", "known_error": "In our tests its isomer shifts missed 26 measured ones by 1.3 mm/s on average, of a range of 14."}, "notes": ["The parameters are for atoms at rest. Velocities are for the γ ray of 21.54 keV. They are calculated without the U, on the structure and in the magnetic order that r²SCAN+U gave. The coupling is eQVzz, for the ground level's tabulated quadrupole moment Q of +903 mb (Stone, IAEA, INDC(NDS)-0833, 2021).", "The isomer shift is against EuF₃, from the density at the nucleus by a straight line that is fitted to the measured shifts of 26 sites. It spreads the shifts of Eu(II) about half as widely again as they are measured. For Eu(III) it has held only in oxides and a fluoride. Beside Cl and Br, r²SCAN left that ion partly divalent, and its shift 4 mm/s too low. We haven't compared this nucleus's calculated couplings with measured ones.", "Spin–orbit coupling is left out, which can move the gradients at and beside Eu. In our tests it moved some heavy elements' by next to nothing, and Bi's in Bi₂Se₃ by over half.", "The gradients are those of the magnetic state, whose order, uneven filling of the orbitals or slight distortion can give a site a gradient or an asymmetry that the structure's symmetry forbids.", "In a metal, Eu that is really trivalent or of intermediate valence can come out too nearly divalent, with a shift that is several mm/s too low.", "The remaining notes are on the crystal's structure and ground state.", "r²SCAN can make the volume of a compound of divalent Eu 5% too small. It also binds trivalent Eu too weakly, by about 0.6 eV for each Eu atom beyond its usual error, in our test against measurement.", "r²SCAN+U can choose the wrong magnetic order, or give one to a crystal that really has none."], "caution": "The crystal's structure or ground state is in some doubt; see the notes after the results.", "structure": {"cell": {"a": 7.953, "b": 11.764, "c": 4.546}, "sites": [["Eu", "4e", 0.25, 0.25, 0], ["Ni", "4c", 0, 0, 0], ["B", "4b", 0.25, 0, 0.5], ["B", "8m", 0, 0.1364, 0.4573], ["O", "4g", 0, 0.25, 0.3228], ["O", "8m", 0, 0.1408, 0.7677], ["O", "16o", 0.1481, 0.0761, 0.3144]], "relaxed_in": "r²SCAN+U (U = 2.4 eV on Ni)", "starting_structure": "a guess, made by putting other elements into another crystal's structure, and relaxing or resizing it with learned potentials"}, "values": {"sites": {"Eu": {"isomer_shift_mm_per_s": -4.3, "quadrupole_coupling_mm_per_s": null}}}, "ground_state": {"method": "r²SCAN+U", "program": "dft", "energy_above_hull_meV_per_atom": 0, "magnetic_order": "ferromagnetic", "kind_of_order_is_decided_in_this_method": false}, "notes_on_the_results": {"notes": ["At Eu the calculation gives a quadrupole coupling eQVzz of −22.79 mm/s, from Vzz = −18.1 at 16° to its shortest bond (to O) and η = 0.75, with Vzz in 10²¹ V/m².", "No quadrupole coupling is given as a value, since the f shell isn't half full, and this calculation can't be relied on for which of its orbitals are filled.", "No hyperfine field is given, since in our tests at Eu and Gd its contact part was 3 to 8 times the whole measured field.", "The remaining notes are on the crystal's structure and ground state.", "Its Eu has a moment of about 6 μB, which marks it as trivalent, or nearly so. The real trivalent ion has no moment in its ground state, since its orbital moment, which is left out here, cancels its spin. r²SCAN+U also puts its one empty majority-spin 4f level at or just above the Fermi level, which closes any real gap or makes it far too narrow.", "The electrons with a U may settle in several states, and this is the lowest that a search found in this cell.", "The ground state's Fermi level lies about 0.3 eV below a gap of about 3.2 eV, with 2 holes between them for every 24 atoms. r²SCAN puts europium's filled 4f states too high, which often closes a gap, and then makes its magnetic order unreliable. In that functional the crystal's electrons nearly fill whole bands, so the real one may well be a semiconductor."]}, "run_times": {"this_property": ["r²SCAN single point, 2 runs (48 atoms, spin-polarised): 31 s (24 k-points) and 4.6 min (216 k-points) on 16 vCPUs.", "r²SCAN single point with electric field gradients, 2 runs (48 atoms, spin-polarised): 81 s (140 k-points) and 3.0 min (252 k-points) on 16 vCPUs (AMD EPYC).", "Together these used 2.5 vCPU-hours."]}}